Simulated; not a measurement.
{"formula": "RaAcAgS3", "space_group": "C2/m", "property": "electric field gradients and quadrupole couplings", "method": {"name": "r²SCAN+rVV10", "program": "dft", "known_error": "In our tests on 74 crystals, 83 quadrupole couplings of various elements lay typically 10% from the measured ones, and within 25% four times in five, though small ones can be far off."}, "notes": ["The gradients are for atoms at rest. Vzz is the tensor's principal value of largest size. A coupling is the size of eQVzz/h, for the isotope's tabulated quadrupole moment Q (Stone, IAEA, INDC(NDS)-0833, 2021). A site's number counts its element's sites in the structure's order.", "We haven't compared a gradient at Ra and Ac with measurement, so the known error doesn't cover it.", "The values leave out spin–orbit coupling.", "The remaining notes are on the crystal's structure and ground state.", "Nearly all the compounds of Ra from which the hull is built are copies of like elements' compounds, so a missing competing phase is likelier than usual.", "r²SCAN+rVV10 puts Cu's and Ag's filled d levels too high, so such a compound's gap is typically 0.6 to 1.1 eV too narrow, and can close."], "values": {"sites": {"Ag": {"Vzz_1e21_V_per_m2": -4.7, "asymmetry": 0.76}, "Ra": {"Vzz_1e21_V_per_m2": -10.7, "asymmetry": 0.68}, "Ac": {"Vzz_1e21_V_per_m2": 7.66, "asymmetry": 0.65}, "S1": {"Vzz_1e21_V_per_m2": 10.4, "asymmetry": 0.15, "Vzz_axis": "towards a neighbouring Ag", "isotope": "33S", "quadrupole_coupling_size_MHz": 17.5, "highest_NQR_line_MHz": 8.77}, "S2": {"Vzz_1e21_V_per_m2": -8.92, "asymmetry": 0.2, "Vzz_axis": "towards a neighbouring Ac", "isotope": "33S", "quadrupole_coupling_size_MHz": 15.0, "highest_NQR_line_MHz": 7.53}, "S3": {"Vzz_1e21_V_per_m2": -0.39, "asymmetry": 0.0, "Vzz_axis": "at 57° to its shortest bond (to Ac)", "isotope": "33S", "quadrupole_coupling_size_MHz": 0.658, "highest_NQR_line_MHz": 0.329}, "S4": {"Vzz_1e21_V_per_m2": 5.06, "asymmetry": 0.15, "Vzz_axis": "towards a neighbouring Ag", "isotope": "33S", "quadrupole_coupling_size_MHz": 8.48, "highest_NQR_line_MHz": 4.26}}}, "structure": {"cell": {"a": 18.574, "b": 4.333, "c": 8.783, "beta": 104.23}, "sites": [["Ag", "4i", 0.0203, 0, 0.7103], ["Ra", "4i", 0.3687, 0, 0.9316], ["Ac", "4i", 0.3374, 0, 0.4144], ["S", "2a", 0, 0, 0], ["S", "2d", 0, 0.5, 0.5], ["S", "4i", 0.1719, 0, 0.3585], ["S", "4i", 0.1729, 0, 0.8187]], "relaxed_in": "r²SCAN+rVV10", "starting_structure": "a guess, made by putting other elements into another crystal's structure, with its cell estimated from like compounds, by learned potentials and a fit to DFT's volumes"}, "ground_state": {"method": "r²SCAN+rVV10", "program": "dft", "energy_above_hull_meV_per_atom": 44, "magnetic_order": "none"}, "notes_on_the_results": {"notes": ["By Löwdin's projections, S1's p orbital along the axis of Vzz holds 1.54 electrons, and the two across it 1.66 each on average; S2's p orbital along the axis of Vzz holds 1.63 electrons, and the two across it 1.58 each on average; S4's p orbital along the axis of Vzz holds 1.55 electrons, and the two across it 1.59 each on average. These counts move charge from anions to cations, so they compare only between sites with like neighbours, and to about 0.03 electron. In our tests an imbalance of under 0.2 electron followed the gradient poorly."]}, "run_times": {"this_property": ["r²SCAN+rVV10 single point with electric field gradients (12 atoms, 135 k-points): 23 s on 16 vCPUs (Intel Xeon).", "r²SCAN+rVV10 single point (12 atoms, 135 k-points): 30 s on 16 vCPUs (Intel Xeon).", "Together these used 14 vCPU-minutes."]}}